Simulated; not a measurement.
{"formula": "AgSb5", "space_group": "Cmmm", "property": "relaxed structure and formation energy", "method": {"name": "r²SCAN+rVV10", "program": "dft"}, "notes": ["A learned potential took the relaxation's first steps, and DFT finished it. No distortion of lower symmetry was looked for, except any that an order of spins or orbitals brings, so the crystal may be unstable against one.", "The values with spin–orbit coupling rest on a further run, with no atom moved. All the others leave it out.", "The hull is built from a list of measured and predicted phases of these elements, in the same method. Most of those were relaxed by a learned potential and then loosely by DFT, which in a few left the potential's cell as it was.", "In our tests the cohesive energies of 22 transition metals missed by 0.4 eV per atom on average, and a compound carries its elements' errors in proportion.", "The states at the Fermi level are averaged over about 0.1 eV.", "A label such as Sb1 counts that element's sites, in the structure's order.", "The formation energy is relative to fcc Ag and rhombohedral Sb.", "Our list of phases has no other structure of this formula, so none was compared."], "structure": {"cell": {"a": 4.289, "b": 12.796, "c": 5.976}, "sites": [["Ag", "2a", 0, 0, 0], ["Sb", "2d", 0, 0, 0.5], ["Sb", "4i", 0, 0.3322, 0], ["Sb", "4j", 0, 0.3329, 0.5]], "relaxed_in": "r²SCAN+rVV10", "before_relaxation": {"source": "a calculated one from the Alexandria database", "space_group": "Cmmm", "cell": {"a": 4.344, "b": 12.876, "c": 6.086}, "sites": [["Ag", "2a", 0, 0, 0], ["Sb", "2d", 0, 0, 0.5], ["Sb", "4i", 0, 0.3304, 0], ["Sb", "4j", 0, 0.332, 0.5]]}}, "values": {"formation_energy_eV_per_atom": 0.103, "energy_above_hull_meV_per_atom": 103, "cohesive_energy_eV_per_atom": 2.75, "band_gap_eV": 0.0, "states_at_fermi_level_per_eV_per_atom": 0.37, "unenhanced_sommerfeld_coefficient_mJ_per_K2_per_mol_of_atoms": 0.87, "density_g_per_cm3": 7.26, "volume_Å3_per_atom": 27.33, "magnetic_order": "none", "formation_energy_with_spin_orbit_eV_per_atom": 0.105, "band_gap_with_spin_orbit_eV": 0.0, "states_at_fermi_level_with_spin_orbit_per_eV_per_atom": 0.38, "dimensions_of_bonding": 3, "is_polar": false, "nearest_neighbours_Å": {"Ag–Sb": 2.99, "Sb–Sb": 2.99}, "neighbours": {"Ag": "6 Sb (2 at 2.99 and 4 at 3.03 Å) [octahedron]", "Sb1": "2 Ag at 2.99 Å and 4 Sb at 3.03 Å", "Sb2": "4 Sb (2 at 2.99 and 2 at 3.00 Å) and 2 Ag at 3.03 Å", "Sb3": "6 Sb (2 at 2.99, 2 at 3.02 and 2 at 3.03 Å) [octahedron]"}, "lowest_mixture_of_other_formulas": [{"formula": "Sb", "share_of_atoms": 0.833}, {"formula": "Ag", "share_of_atoms": 0.167}], "energy_above_that_mixture_meV_per_atom": 103}, "notes_on_the_results": {"notes": ["No moments survive from a start with parallel spins."], "on_the_method": {"known_error": "On compounds with a large volume per atom in our tests, it missed measured formation enthalpies by 0.06 eV per atom and volumes by 1.7% on average. Its competing phases and elements may have used any of our builds. Put on one zero, their energies agreed within 0.13 meV per atom in nine of ten, but about one magnetic run in fifty ended in another state."}}, "run_times": {"relaxation_and_ground_state": ["The learned potential PET-MAD, first guess at the structure, which DFT may not use (6 atoms): 10 s on 4 vCPUs (AMD EPYC).", "r²SCAN+rVV10 single point, 4 runs (6 atoms): from 9 s (192 k-points, light settings) to 20 s (540 k-points) on 4 vCPUs (Intel Xeon), summing to 55 s.", "r²SCAN+rVV10 relaxation, 2 runs (6 atoms): 8 s (540 k-points, 5 steps) and 9 s (216 k-points, 6 steps) on 16 vCPUs.", "r²SCAN+rVV10 single point with band energies (6 atoms, 270 k-points, bands at 220 k-points): 6 s on 16 vCPUs (AMD EPYC).", "r²SCAN+rVV10 single point with density of states (6 atoms, 144 k-points, 1,152-point k-mesh for the density of states): 10 s on 16 vCPUs (Intel Xeon).", "r²SCAN+rVV10+SOC single point with density of states (6 atoms, 144 k-points, 1,152-point k-mesh for the density of states): 33 s on 16 vCPUs (Intel Xeon).", "Together these used 22 vCPU-minutes."]}}